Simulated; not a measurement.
{"step": "SiF* → F* + Si*", "face": "NiSi(010)", "about": "Part of a network of reactions for the thermal atomic layer deposition of NiSi on itself. The slab was cut from the crystal at rev-vdW-DF2's lattice (a = 5.156, b = 3.364, c = 5.600 Å), and is 6.7 Å thick, with its lowest 40% of atoms held and Ni and Si outermost. In rev-vdW-DF2 its surface energy is 16% above that of the lowest face that was tried, (111), at chemical potentials midway between those of the film's equilibria with its two neighbouring solids. In rev-vdW-DF2's tests of this slab with Cl, CO and an adatom, a finer k-mesh than the energies' moved an energy of adsorption by up to 0.01 eV (0.9%), a wider cell (where the site was the same) by 0.05 eV (3.9%), and more held layers by 0.03 eV (2.3%), where the percentages are of those energies' mean size. Large adsorbates in the wide cell also shift the top atoms sideways, by up to 0.5 Å, which those tests don't cover. ", "method": "Plane-wave PAW DFT in our DFT code. rev-vdW-DF2 made the structures and vibrations, from starts that learned potentials proposed, and r²SCAN+rVV10, optB88-vdW and RPBE are single points on those structures. optB88-vdW is close kin to rev-vdW-DF2, so their agreement shows little, and RPBE has no dispersion, so it binds large fragments too weakly. A star marks what is adsorbed. Each fragment is alone in its cell on a clean face, where a film that grows is crowded and rough. Energies are electronic, with no zero-point energy unless they say so. The slab is Ni40Si40, with its lowest 32 atoms held, in a cell of 1.16 nm² by 22.5 Å, with a dipole correction. Its k-mesh is 2×2 shifted for structures and 3×3 shifted for energies, which are extrapolated from a Gaussian smearing of 0.2 eV. Each energy had a search for lower electronic states. rev-vdW-DF2's also tested for a magnet, and the other methods have spin only where it found one. Wavenumbers are with the slab held still, so by the reduced mass the stretch of a bond to one of its atoms is too low, by up to about half where that atom is much the lighter. Reactants and products are each at their lowest found, and apart, from runs that aren't among those timed here. Atoms count as bonded within 1.22 times the sum of their covalent radii plus 0.1 Å, and hollows of different stacking aren't told apart.", "search": "The learned potential PET-MAD began 18 scans and 40 guesses with the bonds half made, and refined the lowest, which it also tried at 24 other places. Another learned potential climbed from 32 copies of the lowest tops. DFT tried 2 of the lowest paths, and a lower one may exist. Moves between sites and conformers are taken to be faster than the step. One calculator jumped between all these structures, which is the likely cause of any warning on its trajectory's energy.", "known_errors": ["Against 15 barriers of small molecules on Ru, Rh, Ir and NiAl, derived from measurements (three are those of functionals that match molecular beams, one of them RPBE), the mean absolute error was 0.41 eV (46% of the mean size) in rev-vdW-DF2, 0.50 (55%) in r²SCAN+rVV10, 0.35 (39%) in optB88-vdW and 0.16 (18%) in RPBE. On average rev-vdW-DF2 put the 7 from the gas 0.56 eV (77%) too low, the 5 splittings on the surface 0.29 eV (31%) too low and the 3 recombinations 0.28 eV (22%) too high. In rev-vdW-DF2, 29 differences between them of over 0.2 eV (0.87 on average) were 58% off, and 86% had the right sign. So rev-vdW-DF2 missed our pass mark (0.2 eV and 25%, with differences under 50% off and 85% right in sign). RPBE met it. Trends between faces are barely tested. No measured case had a halogen, a precursor or a large ligand, or was on Mo or a silicide.", "A random 162 steps were searched again on PET-MAD alone, about three times as hard and from another seed. In rev-vdW-DF2 its top was over 0.1 eV lower (about 14% of a typical barrier) in 24, and that much higher in 11. Only 10 of the lower ones were converged saddles that lead to the products, and those were at most 0.5 eV lower.", "As a test of the program alone, VASP made r²SCAN+rVV10 single points on the same structures for 1099 steps of smaller fragments without spin. Its barriers differed from our DFT code's by a mean 0.004 eV (0.6% of their mean size), and by at most 0.03."], "outcome": "The top is a saddle that was converged on DFT's forces, with a negative curvature along its mode. DFT relaxations from its two sides gave the structures before and after it. Those could stop at 0.05 eV/Å, so either may be a shelf and no true minimum.", "top_above_the_reactants_eV": {"rev-vdW-DF2": 0.77, "r²SCAN+rVV10": 0.84, "optB88-vdW": 0.77, "RPBE": 0.93, "range": "0.16 eV, 19% of their mean size (0.07 eV without RPBE)"}, "reaction_energy_eV": {"rev-vdW-DF2": 0.03, "r²SCAN+rVV10": -0.09, "optB88-vdW": 0.05, "RPBE": 0.11, "range": "0.20 eV, of values near zero (0.14 eV without RPBE)", "signs": "differ"}, "rates": {"about": "By transition-state theory, at kT/h over the highest in free energy of the top and the two sides, with no tunnelling, diffusion or count of equivalent paths. Where two fragments meet, a constant is per site, and is to be multiplied by both coverages. The adsorbate's atoms vibrate harmonically on a rigid slab, with imaginary modes and those under 50 cm⁻¹ raised to that, which understates the entropy of what is loosely bound.", "°C": [200, 300, 400], "forward": {"rev-vdW-DF2_zero_point_change_to_the_top_eV": -0.02, "rev-vdW-DF2_prefactor_over_the_top_at_300_°C_per_s": "2.7e+12", "log10_rate_constant_per_s": {"rev-vdW-DF2": [4.4, 5.8, 6.8], "r²SCAN+rVV10": [3.7, 5.3, 6.3], "optB88-vdW": [4.4, 5.8, 6.8], "RPBE": [2.7, 4.5, 5.7], "range": [1.7, 1.3, 1.1], "range_without_RPBE": [0.7, 0.5, 0.5]}}, "backward": {"rev-vdW-DF2_zero_point_change_to_the_top_eV": -0.01, "rev-vdW-DF2_prefactor_over_the_top_at_300_°C_per_s": "3.6e+12", "log10_rate_constant_per_s": {"rev-vdW-DF2": [4.7, 6.1, 7.0], "r²SCAN+rVV10": [2.8, 4.5, 5.7], "optB88-vdW": [5.0, 6.3, 7.3], "RPBE": [4.0, 5.5, 6.5], "range": [2.2, 1.8, 1.6], "range_without_RPBE": [2.2, 1.8, 1.6]}}}, "in_rev-vdW-DF2": {"apart": {"SiF*": "Si to 2 Ni and 2 Si", "F*": "F to 1 Si", "Si*": "Si to 2 Ni and 3 Si"}, "along_the_path": {"before": {"eV_against_the_top_on_the_structures_mesh": -0.79, "parting_F1–Si2_Å": 1.61, "bonded": "Si to 2 Ni and 2 Si"}, "top": {"eV_against_the_top_on_the_structures_mesh": 0.0, "parting_F1–Si2_Å": 1.75, "bonded": "F to 1 Si; Si to 1 Ni and 2 Si"}, "after": {"eV_against_the_top_on_the_structures_mesh": -0.84, "parting_F1–Si2_Å": 3.31, "bonded": "F to 1 Si; Si to 3 Ni and 3 Si"}}, "at_the_top": {"bonds_to_the_slab_Å": {"F1–Si(s)": [2.25], "Si2–Ni(s)": [2.25], "Si2–Si(s)": [2.34, 2.61]}, "own_bonds_Å": {"F1–Si2": 1.75}, "bader_charge_e": -0.08, "bader_charges_e": {"F1": -0.87, "Si2": 0.79}, "work_function_eV": {"clean": 5.01, "with_it": 5.01}, "d_band_centre_of_the_bonded_atoms_when_clean_eV": -1.77, "largest_move_of_a_slab_atom_Å": 0.19, "wavenumbers_cm-1": "129i 133 164 233 336 555", "structure_Å": "F1 0.00 0.00 1.88; Si2 -0.51 1.58 1.32; Si(s) -0.93 -0.59 -0.08; Si(s) 1.38 2.17 0.06; Ni(s) -2.30 1.23 0.01"}}, "run_times": ["a search for a fragment's poses with the learned potential PET-MAD (82 atoms): 198 s on 16 vCPUs (Intel Xeon).", "a search for a step's saddles with the learned potential PET-MAD (82 atoms): 1,488 s on 16 vCPUs (Intel Xeon).", "rev-vdW-DF2 search for a saddle and its ends in our DFT code, with the learned potential PET-MAD choosing the steps (82 atoms): 515 s on 16 vCPUs (AMD EPYC).", "rev-vdW-DF2 relaxation of a slab in our DFT code (80 atoms): 40 s on 16 vCPUs (Intel Xeon).", "rev-vdW-DF2 single point on a slab in our DFT code, with a search for lower electronic states, 3 runs (80 to 82 atoms): 25 to 856 s each on 16 vCPUs (AMD EPYC, Intel Xeon).", "r²SCAN+rVV10 single point on a slab in our DFT code, with a search for lower electronic states, 2 runs (80 to 82 atoms): 243 to 264 s each on 16 vCPUs (Intel Xeon).", "optB88-vdW single point on a slab in our DFT code, with a search for lower electronic states, 2 runs (80 to 82 atoms): 34 to 48 s each on 16 vCPUs (AMD EPYC, Intel Xeon).", "RPBE single point on a slab in our DFT code, with a search for lower electronic states, 2 runs (80 to 82 atoms): 28 to 45 s each on 16 vCPUs (AMD EPYC, Intel Xeon).", "searches for saddles and their ends with a learned potential, and not DFT (82 atoms): 31 s on one shared H100.", "rev-vdW-DF2 force constants of an adsorbate by finite differences in our DFT code (82 atoms): 294 s on 16 vCPUs (Intel Xeon)."]}